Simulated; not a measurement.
{"formula": "Y2Ni4ZnAs3", "space_group": "P-4m2", "property": "plasma frequency and Fermi velocity", "method": {"name": "r²SCAN", "program": "The DFT code and BoltzTraP2 26.3.1", "known_error": "In our tests on 28 metals, its plasma frequencies missed the measured ones by 13% in the median and were mostly too high, most of all in the magnets Fe and FeSn, at 1.7 and 2.6 times the measured."}, "notes": ["BoltzTraP2 interpolated the bands from 324 irreducible k-points. The sums over the Fermi surface are at 300 K, without spin–orbit coupling. The plasma frequency is Drude's, unscreened. All electrons are taken to have one mean free path λ, which isn't calculated. Correlations that make electrons heavier are left out."], "structure": {"cell": {"a": 3.996, "c": 9.734}, "sites": [["Y", "2g", 0, 0.5, 0.2466], ["Ni", "1a", 0, 0, 0], ["Ni", "1b", 0.5, 0.5, 0], ["Ni", "2g", 0, 0.5, 0.6315], ["Zn", "1c", 0.5, 0.5, 0.5], ["As", "1d", 0, 0, 0.5], ["As", "2g", 0, 0.5, 0.8667]], "relaxed_in": "r²SCAN", "starting_structure": "a calculated one from the Alexandria database"}, "values": {"plasma_frequency_eV": 4.15, "rms_fermi_velocity_1e5_m_per_s": 4.89, "resistivity_times_mean_free_path_1e-16_ohm_m2": 14.3, "lowest_plasma_frequency_eV": 3.68, "highest_plasma_frequency_eV": 4.37, "resistivity_times_mean_free_path_along_best_axis_1e-16_ohm_m2": 12.5, "resistivity_times_mean_free_path_along_worst_axis_1e-16_ohm_m2": 20.0}, "ground_state": {"method": "r²SCAN", "program": "dft", "energy_above_hull_meV_per_atom": 48, "magnetic_order": "none"}, "notes_on_the_results": {"notes": ["The plasma frequency is 4.37 eV in the ab plane and 3.68 along c, with a root mean square of 4.15. On their own k-mesh, these sums have 0.43 states per eV and atom at the Fermi level.", "The resistivity times λ is 12.5 × 10⁻¹⁶ Ω m² in the ab plane and 20.0 along c, with a harmonic mean of 14.3."]}, "run_times": {"this_property": ["r²SCAN single point with band energies (10 atoms, 294 k-points, bands at 60 k-points): 22 s on 4 vCPUs (AMD EPYC).", "r²SCAN single point with band energies, 4 runs (10 atoms, 294 k-points): from 12 s (bands at 140 k-points) to 24 s (bands at 320 k-points) on 16 vCPUs (AMD EPYC), summing to 80 s.", "BoltzTraP2, band interpolation and Boltzmann transport, 3 runs (10 atoms, 6 bands): from 4 s (60 irreducible k-points) to 6 s (140 irreducible k-points) on 4 vCPUs (AMD EPYC), summing to 14 s.", "Together these used 24 vCPU-minutes."]}}